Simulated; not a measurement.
{"material": "amorphous Sb₂₃Sn₉Te₆₈", "nominal_atomic_percent": {"Sb": 23.0, "Sn": 9.0, "Te": 68.0}, "how_its_cells_were_made": "A learned potential (a NEP) cooled 6 melts of about 101 atoms (starting temperature 1200 K) at 0.7 to 6.3 K/ps, under 0.3 GPa, and another, PET-MAD, annealed them. VASP, in r²SCAN+rVV10 without spin, then relaxed each glass's atoms and volume at 0 K. The melts were cooled under a load, which was chosen to bring six trial glasses near their measured densities. So fast a quench leaves more disorder than a real glass has, and the composition may really crystallise or unmix.", "remarks": ["Some of these results are doubtful; see the notes after them."], "cell": "Number 2 of 5. One cell's values scatter about the glass's.", "atoms_in_the_cell": {"Sb": 24, "Sn": 9, "Te": 70}, "structure": {"method": "A learned potential's quench, last relaxed in r²SCAN+rVV10 by our DFT code.", "cubic_cell_side_angstrom": 15.375, "positions_angstrom": {"Sb": [[5.18, 8.49, 6.66], [11.13, 14.82, 9.46], [2.6, 9.66, 11.51], [3.41, 15.33, 8.71], [3.61, 11.19, 14.74], [1.74, 2.01, 0.91], [13.83, 5.99, 4.58], [14.81, 3.9, 12.74], [12.17, 8.37, 11.31], [13.27, 11.26, 7.46], [14.55, 5.94, 9.52], [3.43, 11.91, 4.22], [1.61, 3.51, 7.23], [10.04, 2.38, 14.13], [15.14, 13.25, 4.01], [7.75, 7.1, 9.61], [13.93, 12.83, 0.44], [8.98, 11.76, 11.79], [7.35, 12.89, 4.64], [7.15, 1.7, 11.31], [12.16, 11.46, 12.6], [7.44, 5.46, 5.22], [4.44, 2.88, 3.86], [1.66, 0.41, 12.25]], "Sn": [[10.84, 3.67, 7.29], [7.06, 4.63, 0.67], [9.81, 12.16, 0.84], [8.88, 11.28, 7.22], [13.81, 1.73, 4.81], [1.33, 9.07, 2.71], [11.02, 13.32, 4.72], [10.63, 3.52, 2.95], [5.94, 10.78, 1.28]], "Te": [[5.18, 10.25, 12.63], [11.94, 5.99, 12.89], [11.35, 10.4, 5.56], [13.61, 3.79, 2.68], [1.37, 6.28, 4.65], [6.87, 14.34, 9.03], [1.44, 4.87, 1.81], [1.97, 5.68, 9.07], [10.02, 4.83, 0.31], [4.55, 15.07, 11.29], [7.94, 3.99, 7.64], [1.03, 1.47, 9.15], [4.06, 5.95, 1.94], [7.38, 7.13, 2.24], [8.92, 8.61, 11.73], [9.48, 14.72, 11.68], [14.36, 12.28, 10.96], [10.66, 5.89, 4.72], [14.12, 15.31, 12.64], [8.29, 10.68, 3.13], [5.41, 11.76, 6.39], [9.12, 14.84, 7.4], [14.15, 5.93, 14.55], [10.82, 7.68, 2.47], [1.58, 8.09, 6.89], [4.13, 6.63, 14.66], [13.28, 13.99, 6.49], [14.32, 15.25, 2.18], [8.63, 14.78, 1.9], [8.04, 8.42, 6.64], [7.31, 1.62, 14.17], [6.95, 11.66, 9.72], [11.45, 2.36, 9.85], [7.49, 3.24, 3.23], [15.05, 8.07, 11.26], [1.46, 13.14, 8.74], [5.51, 0.72, 5.39], [13.76, 7.79, 7.48], [4.52, 1.82, 1.26], [10.8, 0.96, 1.27], [5.1, 8.03, 9.5], [6.86, 5.65, 12.03], [1.95, 14.6, 14.85], [0.82, 10.42, 5.4], [11.02, 11.42, 9.28], [12.42, 11.74, 2.56], [11.41, 6.96, 8.91], [7.48, 12.31, 14.33], [7.44, 8.56, 15.25], [13.36, 9.94, 14.65], [1.95, 14.74, 5.2], [5.35, 13.52, 2.53], [4.75, 5.67, 6.02], [5.4, 2.16, 7.74], [5.16, 3.73, 10.98], [4.28, 9.32, 3.34], [3.09, 10.97, 8.97], [14.15, 3.79, 7.01], [10.43, 9.3, 15.12], [2.13, 3.03, 13.38], [2.14, 8.52, 14.76], [10.83, 1.56, 5.28], [13.66, 2.02, 14.46], [1.42, 11.93, 1.83], [13.65, 7.94, 2.39], [11.66, 13.76, 14.35], [1.24, 11.79, 12.82], [4.7, 14.06, 14.66], [1.62, 1.88, 4.04], [9.27, 3.89, 11.21]]}}, "density": {"method": "The volume that VASP's r²SCAN+rVV10 gave after the learned potential's quench.", "known_error": "It was about 4% under the measured density in 32 chalcogenide glasses and films.", "g_per_cm3": 5.9}, "thermal_conductivity": {"method": "Calculated by the harmonic theory of Allen and Feldman, in r²SCAN+rVV10 without spin, by our plane-wave PAW DFT code. That relaxed the cell's atoms again at its volume, to 0.003 eV/Å, and found its force constants by perturbation theory, at 300 eV and Γ. They were interpolated to 4×4×4 wavevectors. The long-ranged forces of the Born charges are left out in this cell, where the filled and empty levels at that k-point, which may be a defect's, lie within 0.5 eV, and the levels there are smeared by 0.05 eV. A mode's diffusivity sums its couplings to the others by the heat flux, and we gave that sum's delta function a Gaussian's standard deviation of 0.25 meV, which is four spacings of the lower half of the modes. The modes have Bose–Einstein statistics, and the structure is frozen at every temperature. Anharmonicity, the long free paths of sound waves, any electrons' heat and a film's interfaces are left out.", "known_error": "It usually reads low, and it failed its check on changes. For about 35 chalcogenide glasses and films at room temperature, it gave a median of about 0.75 of the measured value, and 0.6 to 1.15 for eight in ten. Most bulk selenides read about 0.7, as did Ge₂Sb₂Te₅, the best-measured film, while one laboratory's films and two Te-rich glasses mostly read high. It followed the changes among bulk Ge–Ga–Se glasses, but among like tellurides it did worse than assuming none. Other temperatures are unchecked, and many such glasses soften or crystallise below 600 K.", "cautions": ["Some of these results are doubtful; see the notes after them."], "at_300_k_w_per_m_k": 0.173, "along_x_y_and_z_at_300_k_w_per_m_k": [0.217, 0.147, 0.156], "by_temperature_w_per_m_k": {"100 K": 0.163, "150 K": 0.169, "200 K": 0.171, "250 K": 0.173, "300 K": 0.173, "400 K": 0.174, "500 K": 0.174, "600 K": 0.174}, "notes_on_the_results": {"cautions": ["In this cell, some interpolated modes away from Γ are imaginary, and are left out."]}}, "notes_on_the_results": {"remarks": ["3 of the 6 melts showed Bragg peaks at first, and ended amorphous only when cooled again, faster.", "1 of the 6 melts ended with crystallites or stacked layers, and is left out."]}, "run_times": ["r²SCAN+rVV10 relaxation, perturbation theory and Allen–Feldman sums in our DFT code (103 atoms): 3,767 s on 16 vCPUs (AMD EPYC)."]}